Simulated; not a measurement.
{"formula": "Cs2KCuF6", "space_group": "Fm-3m", "property": "orbital make-up of the electronic states", "method": {"name": "r²SCAN, with Löwdin's projections of the states", "program": "our DFT code", "known_error": "In our tests on 61 crystals, our DFT code and VASP agreed within 0.05 eV on a centre and 1 point on a share nine times in ten, but another choice of orbitals often changes a share by 10 to 60% of itself, and typically moves a centre by 0.1 eV, or by 0.3 for an early metal's d and 0.7 for a metal's p."}, "notes": ["Our DFT code projects the states on free atoms' orbitals, made orthogonal by Löwdin's method, and our own script averages over energy, so counts and shares are approximate.", "A shell's centre is the mean energy of the middle 80% of its filled states, over all its element's atoms, and its marks are the means around their 10% and 90% points. Its count includes its share of the bonds, so a formally empty shell has one too.", "What a shell has below the lowest energy that is counted, as in the 2s bands of N, O and F, is left out, so its count can be short.", "Energies are from the valence-band top, and states are counted down to −12 eV, or −17 for Cs 5p and K 3p. A shell may have gaps between its marks, so its centre is a mean and needn't be a level. Weight in a distant band can pull a mark far out, and the centre too.", "The shares of the highest filled and the lowest empty state are means over any states that are degenerate with them. Those within 0.3 eV can differ, since a flatter band nearby can outweigh that state.", "The rest of the states lies in shells that aren't named, such as most elements' outer s, or in no orbital, as between the atoms. Most metals' empty p shells aren't projected on, so their neighbours' counts and shares take in part of that weight.", "The empty d shell of Cs isn't projected on, so the other atoms' shares take in part of that weight.", "These states are calculated without spin–orbit coupling, which would split Cs 5p.", "The remaining notes are on the crystal's structure and ground state.", "r²SCAN can choose the wrong magnetic order, or give one to a crystal that really has none."], "caution": "The crystal's structure or ground state is in some doubt; see the notes after the results.", "structure": {"cell": {"a": 8.947}, "sites": [["Cs", "8c", 0.25, 0.25, 0.25], ["K", "4a", 0, 0, 0], ["Cu", "4b", 0.5, 0.5, 0.5], ["F", "24e", 0.2874, 0, 0]], "relaxed_in": "r²SCAN", "starting_structure": "a calculated one from the Materials Project"}, "values": {"filled_shells": {"Cs 5p": {"electrons_per_atom": 5.9, "centre_eV": -4.87, "lower_mark_eV": -5.2, "upper_mark_eV": -3.7}, "K 3p": {"electrons_per_atom": 6.0, "centre_eV": -10.14, "lower_mark_eV": -10.2, "upper_mark_eV": -10.1}, "Cu 3d": {"electrons_per_atom": 8.7, "centre_eV": -2.93, "lower_mark_eV": -5.1, "upper_mark_eV": -0.4}, "F 2p": {"electrons_per_atom": 5.7, "centre_eV": -1.48, "lower_mark_eV": -3.6, "upper_mark_eV": -0.5}}, "shares_within_0.3_eV_of_the_valence_band_top_percent": {"F 2p": 69, "Cu 3d": 28, "the rest": 3}, "shares_within_0.3_eV_of_the_conduction_band_bottom_percent": {"Cu 3d": 57, "F 2p": 40, "the rest": 3}, "shares_of_the_highest_filled_state_percent": {"F 2p": 70, "Cu 3d": 27, "the rest": 2}, "shares_of_the_lowest_empty_state_percent": {"Cu 3d": 57, "F 2p": 39, "the rest": 4}}, "ground_state": {"method": "r²SCAN", "program": "our DFT code", "energy_above_hull_meV_per_atom": 0, "magnetic_order": "antiferromagnetic"}, "notes_on_the_results": {"notes": ["The highest energy at which Cs 5p holds most of the states is −4.52 eV, and the next band begins 0.40 eV above that. The highest energy at which K 3p holds most of the states is −10.07 eV, and the next band begins 4.65 eV above that.", "The remaining notes are on the crystal's structure and ground state.", "Without a U, the gap in r²SCAN of a compound with moments on an open d shell can be several times too narrow."]}, "run_times": {"this_property": ["Our DFT code, r²SCAN single point with density of states (20 atoms, 5×5×5 k-mesh, 11×11×11 k-mesh for the density of states, spin-polarised): 51 s on 16 vCPUs (AMD EPYC)."]}}